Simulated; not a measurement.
{"formula": "VNiPd4", "space_group": "C2/m", "property": "magnetic ground state among collinear orders", "method": {"name": "r²SCAN", "program": "dft", "known_error": "On metals of V to Ni other than oxides and halides in our tests, it told rightly whether a magnet has a net moment or is an antiferromagnet in 82 of 96, made strong magnets' net moments 14% too large on average, and gave moments to 13 of 22 that have no magnetic order. Its competing phases and elements may have used any of our builds. Put on one zero, their energies agreed within 0.13 meV per atom in nine of ten, but about one magnetic run in fifty ended in another state."}, "notes": ["The moments are spins alone, and a site's is that within a sphere whose radius is about 0.4 of its atom's shortest bond.", "A label such as Pd1 counts that element's sites, in the structure's order.", "The polarisation is averaged over about 0.1 eV.", "Moments that are too large can reverse the polarisation's sign, as they do in iron.", "In our tests r²SCAN made most magnetic metals' net moments too large, a few by over half. A weak moment can be several times too large, and even a large one may not be real."], "caution": "Some of these results are doubtful; see the notes after them.", "values": {"magnetic_order": "ferrimagnetic", "kind_of_order_is_decided_in_this_method": true, "net_moment_μB_per_formula_unit": 1.03, "magnetisation_T": 0.14, "site_moments_μB": {"V": 1.74, "Ni": -0.71, "Pd1": -0.12, "Pd2": -0.06}, "spin_polarisation_at_fermi_level_percent": 51, "list_of_orders": [{"order": "the ground state's order (spins opposed in all of the Ni–V pairs at 2.72 Å, all at 3.73 Å, all at 4.75 Å and none of the V–V pairs at 4.75 Å)", "energy_meV_per_magnetic_atom": 0}, {"order": "spins opposed in all of the Ni–V pairs at 2.72 Å, none at 3.73 Å, half at 4.75 Å and half of the V–V pairs at 4.75 Å", "energy_meV_per_magnetic_atom": 11.2}, {"order": "spins opposed in all of the Ni–V pairs at 2.72 Å, all at 3.73 Å, none at 4.75 Å and all of the V–V pairs at 4.75 Å", "energy_meV_per_magnetic_atom": 16.0}]}, "structure": {"cell": {"a": 4.622, "b": 8.304, "c": 4.61, "beta": 107.68}, "sites": [["V", "2a", 0, 0, 0], ["Ni", "2d", 0, 0.5, 0.5], ["Pd", "4g", 0, 0.3392, 0], ["Pd", "4h", 0, 0.1615, 0.5]], "relaxed_in": "r²SCAN", "starting_structure": "a calculated one from the Alexandria database"}, "ground_state": {"method": "r²SCAN", "program": "dft", "energy_above_hull_meV_per_atom": 63}, "notes_on_the_results": {"notes": ["By their coarse meshes of k-points, the list's energies can be several meV off.", "Spins are opposed in all of the Ni–V pairs at 2.72 Å and in all at 3.73 Å.", "This is the lowest state found from ten collinear starts. The list's distances and energies, per V or Ni atom, are from rougher runs with fewer k-points, on the structure relaxed from parallel spins. Some spins of a parallel start turned over by themselves, so there is no relaxed parallel state to compare with. The list leaves out further states, from +32 up."]}}